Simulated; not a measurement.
{"formula": "Ca2Pt2Zn3Ga", "space_group": "Cm", "property": "relaxed structure and formation energy", "method": {"name": "r²SCAN", "program": "our DFT code", "known_error": "On alloys and other crystals with few anions or none in our tests, it missed measured formation enthalpies by 0.05 eV per atom and volumes by 1.5% on average. Its competing phases and elements may have used any of our builds. Put on one zero, their energies agreed within 0.13 meV per atom in nine of ten, but about one magnetic run in fifty ended in another state."}, "notes": ["A learned potential took the relaxation's first steps, and DFT finished it. No distortion of lower symmetry was looked for, except any that an order of spins or orbitals brings, so the crystal may be unstable against one.", "The values with spin–orbit coupling rest on a further run, with no atom moved. All the others leave it out. In our tests on six compounds, our DFT code and VASP differed by 0.01 eV per atom on average in the coupling's effect on the formation energy.", "The hull is built from a list of measured and predicted phases of these elements, in the same method. Most of those were relaxed by a learned potential and then loosely by DFT, which in a few left the potential's cell as it was.", "In our tests the cohesive energies of 22 transition metals missed by 0.4 eV per atom on average, and a compound carries its elements' errors in proportion.", "The states at the Fermi level are averaged over about 0.1 eV.", "A label such as Ca1 counts that element's sites, in the structure's order.", "The formation energy is relative to fcc Ca, fcc Pt, hcp Zn and α-Ga.", "Our list of phases has no other structure of this formula, so none was compared."], "values": {"formation_energy_eV_per_atom": -0.703, "energy_above_hull_meV_per_atom": 26, "cohesive_energy_eV_per_atom": 3.55, "band_gap_eV": 0.0, "states_at_fermi_level_per_eV_per_atom": 0.44, "unenhanced_sommerfeld_coefficient_mJ_per_K2_per_mol_of_atoms": 1.04, "density_g_per_cm3": 7.98, "volume_Å3_per_atom": 19.14, "magnetic_order": "none", "formation_energy_with_spin_orbit_eV_per_atom": -0.687, "band_gap_with_spin_orbit_eV": 0.0, "states_at_fermi_level_with_spin_orbit_per_eV_per_atom": 0.45, "dimensions_of_bonding": 3, "is_polar": true, "nearest_neighbours_Å": {"Pt–Ga": 2.57, "Pt–Zn": 2.57, "Ca–Pt": 2.87}, "neighbours": {"Ca1": "3 Pt (1 at 2.87 and 2 at 3.04 Å), 7 Zn (3 at 3.14, 2 at 3.19 and 2 at 3.38 Å) and 3 Ga (1 at 3.22 and 2 at 3.33 Å)", "Ca2": "3 Pt (1 at 2.90 and 2 at 3.02 Å), 2 Ga at 3.13 Å and 8 Zn at 3.16 to 3.37 Å", "Pt1": "2 Ga at 2.57 Å, 4 Zn (1 at 2.62, 2 at 2.63 and 1 at 2.64 Å) and 3 Ca (1 at 2.87 and 2 at 3.04 Å)", "Pt2": "5 Zn (1 at 2.57, 2 at 2.59 and 2 at 2.62 Å), 1 Ga at 2.58 Å and 3 Ca (1 at 2.90 and 2 at 3.02 Å)", "Zn1": "3 Pt at 2.62 Å, 4 Zn (1 at 2.77, 2 at 2.92 and 1 at 3.31 Å) and 5 Ca (1 at 3.16, 2 at 3.19 and 2 at 3.37 Å)", "Zn2": "3 Pt (2 at 2.59 and 1 at 2.64 Å), 1 Zn at 2.77 Å, 3 Ga (1 at 2.99 and 2 at 3.15 Å) and 5 Ca (2 at 3.14, 1 at 3.26 and 2 at 3.27 Å)", "Zn3": "3 Pt (1 at 2.57 and 2 at 2.63 Å), 1 Ga at 2.80 Å, 3 Zn (2 at 2.92 and 1 at 3.31 Å) and 5 Ca (1 at 3.14, 2 at 3.20 and 2 at 3.38 Å)", "Ga": "3 Pt (2 at 2.57 and 1 at 2.58 Å), 4 Zn (1 at 2.80, 1 at 2.99 and 2 at 3.15 Å) and 5 Ca (2 at 3.13, 1 at 3.22 and 2 at 3.33 Å)"}, "shortest_distances_of_other_pairs_Å": {"Ca–Ca": 3.85}, "lowest_mixture_of_other_formulas": [{"formula": "CaPtGa", "space_group": "Pnma", "share_of_atoms": 0.375, "formation_energy_eV_per_atom": -0.989, "structure_is_from": "the Materials Project"}, {"formula": "CaPtZn", "space_group": "Pnma", "share_of_atoms": 0.273, "formation_energy_eV_per_atom": -0.862, "structure_is_by_analogy": true}, {"formula": "Ca4Zn51", "space_group": "R-3", "share_of_atoms": 0.233, "formation_energy_eV_per_atom": -0.196, "structure_is_from": "the Materials Project"}, {"formula": "CaPt2Zn4", "space_group": "P4_2/mnm", "share_of_atoms": 0.119, "formation_energy_eV_per_atom": -0.65, "structure_is_from": "Alexandria"}], "energy_above_that_mixture_meV_per_atom": 26}, "structure": {"cell": {"a": 10.157, "b": 4.173, "c": 7.227, "beta": 90.94}, "sites": [["Ca", "2a", 0, 0, 0], ["Ca", "2a", 0.1343, 0, 0.5008], ["Pt", "2a", 0.2825, 0, 0.9889], ["Pt", "2a", 0.849, 0, 0.5065], ["Zn", "2a", 0.4107, 0, 0.3067], ["Zn", "2a", 0.4284, 0, 0.6893], ["Zn", "2a", 0.7252, 0, 0.1929], ["Ga", "2a", 0.7128, 0, 0.8053]], "relaxed_in": "r²SCAN", "before_relaxation": {"source": "a calculated one from the Open Quantum Materials Database", "space_group": "Cm", "cell": {"a": 10.172, "b": 4.211, "c": 7.291, "beta": 90.32}, "sites": [["Ca", "2a", 0, 0, 0], ["Ca", "2a", 0.1382, 0, 0.4992], ["Pt", "2a", 0.2842, 0, 0.9899], ["Pt", "2a", 0.8514, 0, 0.5026], ["Zn", "2a", 0.42, 0, 0.3032], ["Zn", "2a", 0.4311, 0, 0.689], ["Zn", "2a", 0.7187, 0, 0.1939], ["Ga", "2a", 0.7146, 0, 0.8039]]}}, "notes_on_the_results": {"notes": ["No lower state came from starting with parallel spins."]}, "run_times": {"relaxation_and_ground_state": ["The learned potential PET-MAD, first guess at the structure, which DFT may not use (8 atoms): 15 s on 4 vCPUs (AMD EPYC).", "Our DFT code, r²SCAN single point, 4 runs (8 atoms): from 18 s (225 k-points, light settings) to 35 s (225 k-points, spin-polarised, light settings) on 4 vCPUs (AMD EPYC), summing to 96 s.", "Our DFT code, r²SCAN single point (8 atoms, 576 k-points): 14 s on 16 vCPUs (AMD EPYC).", "Our DFT code, r²SCAN relaxation, 2 runs (8 atoms): 25 s (240 k-points, 9 steps) and 29 s (576 k-points, 6 steps) on 16 vCPUs (AMD EPYC).", "Our DFT code, r²SCAN single point with band energies (8 atoms, 288 k-points, bands at 377 k-points): 18 s on 16 vCPUs (AMD EPYC).", "Our DFT code, r²SCAN single point with density of states (8 atoms, 108 k-points, 864-point k-mesh for the density of states): 19 s on 16 vCPUs (AMD EPYC).", "Our DFT code, r²SCAN+SOC single point with density of states (8 atoms, 108 k-points, 864-point k-mesh for the density of states): 54 s on 16 vCPUs (AMD EPYC).", "Together these used 50 vCPU-minutes."]}}